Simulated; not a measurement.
{"material": "YAs on 4H-SiC(0001)", "family": "contacts to silicon carbide", "design": {"semiconductor": "4H-SiC", "face": "(0001)", "contact": "YAs"}, "name": "YAs on 4H-SiC(0001)", "semiconductor": "4H-SiC", "semiconductor_face": "(0001)", "contact": "YAs", "contact_structure": "rock salt", "contact_space_group": "Fm-3m", "spin": "none, so any magnetic order is left out", "terminating_element": null, "segregated_element": null, "method": "Periodic cells of alternating semiconductor and contact, each with two interfaces and its own orientation of the contact, which takes the strain. The learned potential PET-MAD chose each cell's endings and arrangement. Our DFT code then relaxed all but the semiconductor's middle in r²SCAN (PAW, 480 eV). A barrier joins r²SCAN's Fermi level to the bulk's HSE06 band edges through the electrostatic potential in that middle, with spin–orbit coupling in the valence edge. It is the named face's, and the interface energy is the mean of that face's and the opposite one's. The interface energy is against the bulk semiconductor and the strained contact, whose strain energy is the learned potential's, at the chemical potentials given, which are in the middle of any range that is left free, and against the pure element for any added atoms. That with no reservoir has each cell at the potentials that favour it least, of those that the two crystals allow. A relaxation has settled once its forces are under 0.12 eV/Å and the next step promises under 0.03 eV, or once they are under 0.35 eV/Å and two steps have gained under 0.03 eV.", "check_against_measurements": {"summary": "This method failed its comparison with measurements on such contacts. Against 8 published barriers of cleanly laid or reacted contacts on bare 6H-SiC, it was 0.39 eV off (root mean square), and 0.18 eV too high on average. Seven more, on oxygen-covered 3C-SiC, were 0.71 eV too low. Over all 15, the difference between two contacts was 0.51 eV off, which is worse than the 0.41 eV of predicting none, and had the right sign in only 12 of 23 pairs that differ by 0.2 eV or more. Most compounds, and interface energies, are unchecked. The calculated gaps are 0.11 to 0.14 eV under the measured ones in Hara's thesis (Kyoto University). So these values are this method's, and aren't known to be a real contact's.", "properties": {}}, "notes": ["with one cell, the barrier is that of the arrangement found, and another search could give a different one", "on this polar face the barrier is rough, as the potential's slope in the semiconductor's middle is followed in a straight line to the face", "arsenic's chemical potential is against its layers as r²SCAN relaxed them, which lie much further apart than in grey arsenic", "every interface is clean and at 0 K; the search lets the outer 3 to 4 Å of each crystal mix, which for a reactive metal can take up most or all of the contact, as that may be only 11 Å thick", "the search is short and can miss the lowest arrangement, and the barriers have no image lowering or band bending", "the k-mesh is shifted to leave out the zone's centre, so states at a band's very edge aren't sampled; a negative barrier means that the Fermi level lies in the band, and its size is rough", "VASP supplied the band edges' small steps from the k-mesh to the true extrema, and the spin–orbit shift", "the search could add or remove outer atoms, so the element that meets the contact needn't be the one that usually ends this face"], "electron_barrier_eV": 1.68, "hole_barrier_eV": 1.45, "hse06_band_gap_eV": 3.14, "interface_energy_J_per_m2": 2.05, "interface_energy_with_no_reservoir_J_per_m2": 3.07, "values_are": "means over the cells", "cells_without_a_result": 0, "barrier_standard_error_eV": 0.27, "barrier_standard_error_is": "from the 0.27 eV by which such a contact's cells usually scatter", "chemical_potentials_against_the_elements_eV": {"Si": -0.36, "C": -0.36, "Y": -1.83, "As": -1.83}, "cells": [{"contact_face": "(111)", "contact_strains_percent": [-1.2, -1.2], "area_angstrom2": 57.4, "formula": "C63As16Si63Y20", "electron_barrier_eV": 1.68, "hole_barrier_eV": 1.45, "interface_energy_J_per_m2": 2.05, "rough_electron_barrier_at_the_opposite_face_eV": 2.79, "k_mesh": [4, 4, 1], "largest_force_eV_per_angstrom": 0.111, "relaxation_settled": true, "thickest_mixed_layer_angstrom": 0.0, "contact_atoms": 36, "contact_atoms_over_3.6_angstrom_from_the_semiconductors": 28, "structure_from_the_learned_potential": {"lattice_angstrom": [[-1.538, 7.991, 0.0], [-6.152, -5.327, 0.0], [-2.289, 2.229, 38.875]], "species": ["As", "As", "As", "As", "Y", "Y", "Y", "Y", "C", "C", "C", "C", "C", "C", "C", "Si", "Si", "Si", "Si", "Si", "Si", "Si", "C", "C", "C", "C", "C", "C", "C", "Si", "Si", "Si", "Si", "Si", "Si", "Si", "C", "C", "C", "C", "C", "C", "C", "Si", "Si", "Si", "Si", "Si", "Si", "Si", "C", "C", "C", "C", "C", "C", "C", "Si", "Si", "Si", "Si", "Si", "Si", "Si", "C", "C", "C", "C", "C", "C", "C", "Si", "Si", "Si", "Si", "Si", "Si", "Si", "C", "C", "C", "C", "C", "C", "C", "Si", "Si", "Si", "Si", "Si", "Si", "Si", "C", "C", "C", "C", "C", "C", "C", "Si", "Si", "Si", "Si", "Si", "Si", "Si", "C", "C", "C", "C", "C", "C", "C", "Si", "Si", "Si", "Si", "Si", "Si", "Si", "C", "C", "C", "C", "C", "C", "C", "Si", "Si", "Si", "Si", "Si", "Si", "Si", "Y", "Y", "Y", "Y", "As", "As", "As", "As", "Y", "Y", "Y", "Y", "As", "As", "As", "As", "Y", "Y", "Y", "Y", "As", "As", "As", "As", "Y", "Y", "Y", "Y"], "cartesian_positions_angstrom": [[-3.827, -3.238, -14.119], [-0.907, -0.388, -14.114], [-1.435, 3.646, -14.116], [-4.62, 0.894, -13.961], [-6.157, -3.545, -12.419], [-3.194, -1.168, -12.335], [-7.125, 0.688, -12.328], [-3.548, 3.166, -12.33], [-3.08, 5.324, -10.58], [-1.551, 2.615, -10.446], [-4.653, -2.635, -10.446], [-7.649, 2.675, -10.446], [-4.601, 2.662, -10.33], [-6.164, 0.012, -10.331], [-3.089, -0.016, -10.331], [-1.546, 4.397, -9.835], [-4.65, 4.463, -9.833], [-1.505, -0.875, -9.836], [-4.66, -0.879, -9.766], [-3.068, 1.732, -9.765], [-6.124, 1.805, -9.765], [-6.155, -3.555, -9.723], [-4.611, 4.455, -7.902], [-1.557, 4.432, -7.903], [-1.527, -0.902, -7.903], [-4.62, -0.893, -7.852], [-6.154, 1.781, -7.852], [-3.072, 1.771, -7.852], [-6.154, -3.554, -7.846], [-1.537, 6.207, -7.265], [-3.072, -1.773, -7.265], [-3.083, 3.551, -7.265], [-6.164, -1.769, -7.249], [-1.542, 0.871, -7.249], [-6.139, 3.555, -7.249], [-4.615, 0.886, -7.243], [-1.536, 0.881, -5.347], [-3.078, 3.553, -5.355], [-6.157, -1.775, -5.347], [-1.539, 6.211, -5.355], [-3.072, -1.775, -5.354], [-4.614, 0.887, -5.342], [-6.147, 3.555, -5.347], [-6.152, -3.553, -4.732], [-1.542, 4.439, -4.731], [-4.613, -0.89, -4.733], [-6.153, 1.774, -4.733], [-1.536, -0.893, -4.731], [-3.076, 1.776, -4.733], [-4.611, 4.442, -4.731], [-6.152, -3.552, -2.836], [-1.538, 4.44, -2.836], [-4.614, -0.888, -2.836], [-6.152, 1.776, -2.836], [-1.538, -0.888, -2.836], [-3.076, 1.776, -2.836], [-4.614, 4.44, -2.836], [-4.614, -2.664, -2.205], [-6.152, 0.0, -2.205], [-3.076, 0.0, -2.205], [-4.614, 2.664, -2.205], [0.0, 0.0, -2.205], [-1.538, 2.664, -2.205], [-3.076, 5.327, -2.205], [-4.614, -2.664, -0.312], [-6.152, 0.0, -0.312], [-3.076, 0.0, -0.312], [-4.614, 2.664, -0.312], [0.0, 0.0, -0.312], [-1.538, 2.664, -0.312], [-3.076, 5.327, -0.312], [-6.152, -3.552, 0.312], [-1.538, 4.44, 0.312], [-4.614, -0.888, 0.312], [-6.152, 1.776, 0.312], [-1.538, -0.888, 0.312], [-3.076, 1.776, 0.312], [-4.614, 4.44, 0.312], [-6.152, -3.552, 2.199], [-1.538, 4.44, 2.199], [-4.614, -0.888, 2.199], [-6.152, 1.776, 2.199], [-1.538, -0.888, 2.199], [-3.076, 1.776, 2.199], [-4.614, 4.44, 2.199], [-1.538, 0.888, 2.83], [-3.076, 3.552, 2.83], [-6.152, -1.776, 2.83], [-1.538, 6.215, 2.83], [-3.076, -1.776, 2.83], [-4.614, 0.888, 2.83], [-6.152, 3.552, 2.83], [-1.542, 0.889, 4.727], [-3.072, 3.549, 4.728], [-6.149, -1.774, 4.726], [-1.538, 6.217, 4.733], [-3.075, -1.776, 4.726], [-4.61, 0.894, 4.728], [-6.152, 3.554, 4.726], [-6.157, -3.552, 5.345], [-1.535, 4.437, 5.351], [-4.611, -0.881, 5.346], [-6.149, 1.78, 5.351], [-1.541, -0.886, 5.352], [-3.075, 1.777, 5.362], [-4.609, 4.436, 5.345], [-6.161, -3.553, 7.231], [-4.605, 4.436, 7.23], [-4.612, -0.874, 7.232], [-6.145, 1.782, 7.241], [-1.544, -0.882, 7.243], [-1.537, 4.434, 7.241], [-3.076, 1.779, 7.269], [-4.614, -2.661, 7.817], [-3.069, 5.334, 7.866], [-7.688, 2.659, 7.867], [-6.159, 0.006, 7.866], [-4.613, 2.672, 7.894], [-1.534, 2.664, 7.895], [-3.079, 0.001, 7.897], [-4.618, -2.662, 9.674], [-3.066, 5.35, 9.754], [-7.68, 2.644, 9.756], [-6.178, 0.003, 9.756], [-4.61, 2.684, 9.823], [-1.525, 2.653, 9.825], [-3.096, -0.005, 9.828], [-4.625, 4.519, 10.368], [-6.082, -3.582, 10.373], [-4.681, -0.934, 10.373], [-1.556, 4.448, 10.464], [-1.525, -0.878, 10.464], [-6.15, 1.763, 10.464], [-3.076, 1.779, 10.488], [-3.634, -0.375, 12.972], [-0.904, 2.396, 12.978], [-4.665, 3.367, 12.981], [-1.533, 6.235, 13.055], [-3.849, 5.708, 14.61], [-6.978, 3.173, 14.614], [-6.069, -0.837, 14.611], [-3.067, 1.791, 14.731], [-2.288, 4.02, 16.354], [-5.385, 1.35, 16.358], [-1.529, 0.003, 16.358], [-4.605, -2.646, 16.321], [-1.532, 6.231, 18.034], [-4.602, 3.573, 18.02], [-0.754, 2.236, 18.02], [-3.842, -0.43, 18.029], [-3.058, 1.797, 19.724], [-6.15, -0.874, 19.728], [-3.84, 5.778, 19.728], [-6.907, 3.127, 19.716], [-2.299, 4.011, 21.438], [-5.359, 1.362, 21.404], [-1.52, 0.0, 21.404], [-4.623, -2.644, 21.411], [-3.832, -0.427, 23.086], [-0.772, 2.182, 23.114], [-4.643, 3.604, 23.114], [-1.475, 6.246, 23.109]]}, "structure_relaxed_in_r2scan": {"lattice_angstrom": [[-1.538, 7.991, 0.0], [-6.152, -5.327, 0.0], [-2.291, 2.237, 38.855]], "species": ["As", "As", "As", "As", "Y", "Y", "Y", "Y", "C", "C", "C", "C", "C", "C", "C", "Si", "Si", "Si", "Si", "Si", "Si", "Si", "C", "C", "C", "C", "C", "C", "C", "Si", "Si", "Si", "Si", "Si", "Si", "Si", "C", "C", "C", "C", "C", "C", "C", "Si", "Si", "Si", "Si", "Si", "Si", "Si", "C", "C", "C", "C", "C", "C", "C", "Si", "Si", "Si", "Si", "Si", "Si", "Si", "C", "C", "C", "C", "C", "C", "C", "Si", "Si", "Si", "Si", "Si", "Si", "Si", "C", "C", "C", "C", "C", "C", "C", "Si", "Si", "Si", "Si", "Si", "Si", "Si", "C", "C", "C", "C", "C", "C", "C", "Si", "Si", "Si", "Si", "Si", "Si", "Si", "C", "C", "C", "C", "C", "C", "C", "Si", "Si", "Si", "Si", "Si", "Si", "Si", "C", "C", "C", "C", "C", "C", "C", "Si", "Si", "Si", "Si", "Si", "Si", "Si", "Y", "Y", "Y", "Y", "As", "As", "As", "As", "Y", "Y", "Y", "Y", "As", "As", "As", "As", "Y", "Y", "Y", "Y", "As", "As", "As", "As", "Y", "Y", "Y", "Y"], "cartesian_positions_angstrom": [[-3.832, -3.239, -14.111], [-0.892, -0.396, -14.116], [-1.446, 3.638, -14.112], [-4.622, 0.884, -13.942], [-6.158, -3.548, -12.395], [-3.207, -1.197, -12.291], [-7.149, 0.711, -12.278], [-3.521, 3.16, -12.29], [-3.075, 5.328, -10.582], [-1.547, 2.624, -10.45], [-4.642, -2.635, -10.451], [-7.65, 2.676, -10.453], [-4.604, 2.663, -10.315], [-6.154, 0.009, -10.317], [-3.083, -0.007, -10.319], [-1.544, 4.4, -9.821], [-4.643, 4.465, -9.822], [-1.503, -0.872, -9.823], [-4.653, -0.879, -9.749], [-3.062, 1.735, -9.75], [-6.123, 1.808, -9.749], [-6.149, -3.552, -9.718], [-4.609, 4.457, -7.896], [-1.556, 4.436, -7.896], [-1.527, -0.9, -7.897], [-4.618, -0.892, -7.848], [-6.155, 1.781, -7.848], [-3.071, 1.775, -7.848], [-6.153, -3.551, -7.852], [-1.539, 6.209, -7.256], [-3.071, -1.772, -7.256], [-3.083, 3.554, -7.256], [-6.163, -1.767, -7.247], [-1.54, 0.874, -7.247], [-6.14, 3.557, -7.247], [-4.615, 0.888, -7.24], [-1.536, 0.882, -5.348], [-3.079, 3.554, -5.35], [-6.16, -1.774, -5.348], [-1.539, 6.213, -5.35], [-3.074, -1.775, -5.349], [-4.614, 0.888, -5.341], [-6.149, 3.557, -5.347], [-6.153, -3.551, -4.731], [-1.543, 4.441, -4.728], [-4.615, -0.889, -4.731], [-6.153, 1.776, -4.731], [-1.537, -0.891, -4.728], [-3.076, 1.776, -4.731], [-4.612, 4.442, -4.728], [-6.152, -3.552, -2.836], [-1.538, 4.44, -2.836], [-4.614, -0.888, -2.836], [-6.152, 1.776, -2.836], [-1.538, -0.888, -2.836], [-3.076, 1.776, -2.836], [-4.614, 4.44, -2.836], [-4.614, -2.664, -2.205], [-6.152, 0.0, -2.205], [-3.076, 0.0, -2.205], [-4.614, 2.664, -2.205], [0.0, 0.0, -2.205], [-1.538, 2.664, -2.205], [-3.076, 5.327, -2.205], [-4.614, -2.664, -0.312], [-6.152, 0.0, -0.312], [-3.076, 0.0, -0.312], [-4.614, 2.664, -0.312], [0.0, 0.0, -0.312], [-1.538, 2.664, -0.312], [-3.076, 5.327, -0.312], [-6.152, -3.552, 0.312], [-1.538, 4.44, 0.312], [-4.614, -0.888, 0.312], [-6.152, 1.776, 0.312], [-1.538, -0.888, 0.312], [-3.076, 1.776, 0.312], [-4.614, 4.44, 0.312], [-6.152, -3.552, 2.199], [-1.538, 4.44, 2.199], [-4.614, -0.888, 2.199], [-6.152, 1.776, 2.199], [-1.538, -0.888, 2.199], [-3.076, 1.776, 2.199], [-4.614, 4.44, 2.199], [-1.538, 0.888, 2.83], [-3.076, 3.552, 2.83], [-6.152, -1.776, 2.83], [-1.538, 6.215, 2.83], [-3.076, -1.776, 2.83], [-4.614, 0.888, 2.83], [-6.152, 3.552, 2.83], [-1.542, 0.888, 4.732], [-3.071, 3.548, 4.732], [-6.15, -1.774, 4.729], [-1.537, 6.216, 4.739], [-3.075, -1.776, 4.728], [-4.61, 0.894, 4.732], [-6.152, 3.553, 4.729], [-6.157, -3.552, 5.344], [-1.535, 4.435, 5.354], [-4.61, -0.88, 5.343], [-6.147, 1.78, 5.353], [-1.542, -0.886, 5.353], [-3.074, 1.776, 5.366], [-4.608, 4.436, 5.344], [-6.157, -3.556, 7.233], [-4.602, 4.437, 7.232], [-4.613, -0.876, 7.232], [-6.141, 1.782, 7.251], [-1.544, -0.882, 7.252], [-1.535, 4.431, 7.254], [-3.072, 1.777, 7.292], [-4.611, -2.662, 7.81], [-3.066, 5.334, 7.87], [-7.686, 2.656, 7.869], [-6.157, 0.006, 7.87], [-4.613, 2.677, 7.9], [-1.523, 2.659, 7.904], [-3.084, -0.006, 7.901], [-4.609, -2.661, 9.663], [-3.06, 5.352, 9.757], [-7.674, 2.641, 9.755], [-6.176, 0.004, 9.756], [-4.606, 2.695, 9.844], [-1.51, 2.645, 9.858], [-3.103, -0.009, 9.852], [-4.616, 4.543, 10.372], [-6.049, -3.601, 10.37], [-4.702, -0.944, 10.367], [-1.554, 4.451, 10.475], [-1.521, -0.873, 10.47], [-6.144, 1.76, 10.474], [-3.076, 1.779, 10.476], [-3.54, -0.385, 12.867], [-0.969, 2.476, 12.856], [-4.731, 3.271, 12.871], [-1.535, 6.226, 12.975], [-3.846, 5.69, 14.555], [-7.001, 3.174, 14.553], [-6.06, -0.832, 14.548], [-3.066, 1.786, 14.679], [-2.28, 4.016, 16.33], [-5.396, 1.358, 16.329], [-1.536, -0.009, 16.333], [-4.609, -2.649, 16.298], [-1.53, 6.227, 17.998], [-4.605, 3.572, 17.983], [-0.757, 2.232, 17.988], [-3.844, -0.43, 17.989], [-3.061, 1.795, 19.713], [-6.152, -0.874, 19.717], [-3.844, 5.78, 19.717], [-6.909, 3.126, 19.708], [-2.298, 4.01, 21.403], [-5.367, 1.362, 21.379], [-1.525, 0.002, 21.379], [-4.618, -2.648, 21.381], [-3.837, -0.426, 23.082], [-0.778, 2.177, 23.116], [-4.651, 3.61, 23.117], [-1.471, 6.241, 23.113]]}}], "notes_on_the_results": {"notes": ["the search could add or remove atoms at the chemical potentials given, as if from a reservoir, and the interface energy includes what that gained; had the two crystals been their only source, with pure elements left over, the same cells would give 3.07 J/m², or less if those elements reacted in turn"]}, "run_times": ["structure search with the learned potential PET-MAD (162 atoms): 665 s on 16 vCPUs (AMD EPYC).", "r²SCAN relaxation in our DFT code (162 atoms): 70 s on 16 vCPUs (AMD EPYC).", "r²SCAN single point in our DFT code (162 atoms): 311 s on 16 vCPUs (AMD EPYC)."]}